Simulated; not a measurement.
{"formula": "RhCu2Au", "space_group": "P4/mmm", "property": "plasma frequency and Fermi velocity", "method": {"name": "r²SCAN", "program": "The DFT code and BoltzTraP2 26.3.1", "known_error": "In our tests on 28 metals, its plasma frequencies missed the measured ones by 13% in the median and were mostly too high, most of all in the magnets Fe and FeSn, at 1.7 and 2.6 times the measured."}, "notes": ["BoltzTraP2 interpolated the bands from 200 irreducible k-points. The sums over the Fermi surface are at 300 K, without spin–orbit coupling. The plasma frequency is Drude's, unscreened. All electrons are taken to have one mean free path λ, which isn't calculated. Correlations that make electrons heavier are left out.", "These are the figures of the magnetic order that is given, and can change much with that order.", "The remaining notes are on the crystal's structure and ground state.", "The magnetic orders were compared without spin–orbit coupling, which is strong on Rh, and can change which is lowest.", "r²SCAN can give a metal moments that are too large, or that the real one lacks, and can choose the wrong order."], "caution": "The crystal's structure or ground state is in some doubt; see the notes after the results.", "values": {"plasma_frequency_eV": 4.8, "rms_fermi_velocity_1e5_m_per_s": 3.94, "resistivity_times_mean_free_path_1e-16_ohm_m2": 9.88, "lowest_plasma_frequency_eV": 3.77, "highest_plasma_frequency_eV": 5.23, "resistivity_times_mean_free_path_along_best_axis_1e-16_ohm_m2": 8.38, "resistivity_times_mean_free_path_along_worst_axis_1e-16_ohm_m2": 15.4}, "structure": {"cell": {"a": 2.766, "c": 7.144}, "sites": [["Rh", "1a", 0, 0, 0], ["Cu", "2h", 0.5, 0.5, 0.238], ["Au", "1b", 0, 0, 0.5]], "relaxed_in": "r²SCAN", "starting_structure": "a calculated one from the Alexandria database"}, "ground_state": {"method": "r²SCAN", "program": "dft", "energy_above_hull_meV_per_atom": 74, "magnetic_order": "antiferromagnetic", "kind_of_order_is_decided_in_this_method": false}, "notes_on_the_results": {"notes": ["The plasma frequency is 5.23 eV in the ab plane and 3.77 along c, with a root mean square of 4.80. On their own k-mesh, these sums have 0.78 states per eV and atom at the Fermi level.", "The resistivity times λ is 8.38 × 10⁻¹⁶ Ω m² in the ab plane and 15.4 along c, with a harmonic mean of 9.88.", "The remaining notes are on the crystal's structure and ground state.", "The magnetic order is undecided, since the lowest states are too close to rank with confidence."]}, "run_times": {"this_property": ["r²SCAN single point with band energies, 3 runs (8 atoms, 2,312 k-points, spin-polarised): from 19 s (bands at 84 k-points) to 42 s (bands at 320 k-points) on 16 vCPUs, summing to 89 s.", "BoltzTraP2, band interpolation and Boltzmann transport, 2 runs (8 atoms, 20 bands): 17 s (200 irreducible k-points) and 18 s (84 irreducible k-points) on 4 vCPUs (Intel Xeon).", "Together these used 26 vCPU-minutes."]}}